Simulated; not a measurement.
{"formula": "Ta4NiGe", "space_group": "P4/mcc", "property": "electric field gradients and quadrupole couplings", "method": {"name": "r²SCAN", "program": "our DFT code", "known_error": "In our tests on 74 crystals, 83 quadrupole couplings of various elements lay typically 10% from the measured ones, and within 25% four times in five, though small ones can be far off."}, "notes": ["The gradients are for atoms at rest. Vzz is the tensor's principal value of largest size. A coupling is the size of eQVzz/h, for the isotope's tabulated quadrupole moment Q (Stone, IAEA, INDC(NDS)-0833, 2021).", "Spin–orbit coupling is left out, which can move the gradients at and beside Ta. In our tests it moved some heavy elements' by next to nothing, and Bi's in Bi₂Se₃ by over half.", "The gradient at Ni is less sure than the known error says. In our repeats of gradients over 0.3 × 10²¹ V/m² that passed our other checks, our DFT code's and VASP's sizes differed by over a quarter at 17 of 48 sites of Ni and 12 of 44 of Ir, against 4% of all others."], "caution": "Some of these results are doubtful; see the notes after them.", "values": {"sites": {"Ta": {"Vzz_1e21_V_per_m2": 12.4, "asymmetry": 0.15, "isotope": "181Ta", "quadrupole_coupling_size_MHz": 952, "highest_NQR_line_MHz": 203}, "Ni": {"Vzz_1e21_V_per_m2": 7.67, "asymmetry": 0.0, "isotope": "61Ni", "quadrupole_coupling_size_MHz": 30.0, "highest_NQR_line_MHz": 15.0}, "Ge": {"Vzz_1e21_V_per_m2": 10.6, "asymmetry": 0.0, "Vzz_axis": "along c (towards a neighbouring Ge)", "isotope": "73Ge", "quadrupole_coupling_size_MHz": 50.1, "highest_NQR_line_MHz": 8.35}}}, "structure": {"cell": {"a": 6.254, "c": 4.952}, "sites": [["Ta", "8m", 0.148, 0.332, 0], ["Ni", "2a", 0, 0, 0.25], ["Ge", "2c", 0.5, 0.5, 0.25]], "relaxed_in": "r²SCAN", "starting_structure": "a calculated one, made by putting other elements into a structure from the Materials Project or the Crystallography Open Database and relaxing it with the learned potential PET-OMat"}, "ground_state": {"method": "r²SCAN", "program": "our DFT code", "energy_above_hull_meV_per_atom": 45, "magnetic_order": "none"}, "notes_on_the_results": {"notes": ["By Löwdin's projections, Ge's p orbital along the axis of Vzz holds 0.87 electrons, and the two across it 1.14 each on average. These counts move charge from anions to cations, so they compare only between sites with like neighbours, and to about 0.03 electron. In our tests such counts followed large changes of a gradient, but not always those of about 10%.", "At Ta and Ni, a coarser mesh of k-points may change the gradient by up to a quarter, or by 0.04 × 10²¹ V/m² where it is small.", "The remaining notes are on the crystal's structure and ground state.", "The crystal lies 45 meV per atom above another structure of this formula, one built by analogy with a form of Ta₄CoNi, in space group I422."]}, "run_times": {"this_property": ["Our DFT code, r²SCAN single point with electric field gradients (12 atoms, 900 k-points): 7 s on 16 vCPUs (AMD EPYC).", "Our DFT code, r²SCAN single point with electric field gradients (12 atoms, 448 k-points): 17 s on 4 vCPUs (AMD EPYC).", "Our DFT code, r²SCAN single point (12 atoms, 448 k-points): 35 s on 4 vCPUs (Intel Xeon).", "Together these used 5.3 vCPU-minutes."]}}